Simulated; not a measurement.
{"formula": "MgWO4", "space_group": "P2/c", "property": "band gap's change with temperature", "method": {"name": "the non-adiabatic theory of Allen, Heine and Cardona, with r²SCAN's electrons and harmonic phonons from displaced atoms in a supercell", "program": "VASP 6.6.1, with our DFT code for the Born charges and the electronic permittivity; UPET 0.3.1 for the learned potentials; phonopy 4.13.0 to test the phonons; and our own scripts for the force constants, the longest polar waves and Fröhlich's estimate", "known_error": "In our tests on tetrahedral group IV, III–V and II–VI semiconductors, 12 slopes near 300 K were typically 12% off measurement, mostly too gentle, and 15 zero-point shifts 40% off (most against the values in Miglio et al., arXiv:2011.12765), mostly too large in size, but other crystals may err far more: in LiH the method missed nearly all of the gap's measured fall from 0 to 300 K."}, "notes": ["Each shift, and each change of the cell, is from the static crystal, whose atoms are at rest. A band edge's shift is positive upward in energy. The edges' wave vectors are the ground state's, and a real or warm crystal may order its valleys otherwise. Excitons, spin–orbit coupling and the phonons' anharmonicity are left out.", "The phonons were calculated in one supercell, of 96 atoms and with one wave vector for its electrons, and interpolated to a mesh of 16×16×14, with a correction for longer polar waves.", "A broadening of the levels by 20 meV leaves the polar phonons' part of the slope unsure by about 20%, and usually too steep.", "With W, spin–orbit coupling can change an edge and its shift.", "Fröhlich's binding, αħω, is what the field of the polar phonons alone would give a carrier at its band edge, and is only for comparison. Its mass is the square of the mean of √m over directions and over the edge's bands, a polar phonon's energy from the edge.", "A band edge's k is in the reciprocal vectors of the cell that is given.", "The remaining notes are on the crystal's structure and ground state.", "A crystal with this formula and space group has been made, but this one began from another, predicted structure, and needn't have the same arrangement of atoms.", "In a wide-gap oxide of Ti, V, Nb, Ta, Mo or W, the gap in r²SCAN is typically 0 to 15% below the measured edge of absorption, by our tests."], "caution": "Some of these results are doubtful; see the notes after them.", "values": {"slope_at_300_K_meV_per_K": null, "zero_point_shift_meV": null, "shift_at_300_K_meV": null, "change_from_0_to_300_K_meV": null, "band_gap_at_300_K_in_r²SCAN_eV": null, "by_vibrations_at_a_fixed_lattice": {"slope_at_300_K_meV_per_K": -0.46, "zero_point_shift_meV": -543, "shift_at_300_K_meV": -603}, "valence_edge_at_a_fixed_lattice": {"at": "Γ", "slope_at_300_K_meV_per_K": 0.33, "zero_point_shift_meV": 289, "shift_at_300_K_meV": 336}, "conduction_edge_at_a_fixed_lattice": {"at": "a point near k = (0.19, 0.5, −0.23)", "slope_at_300_K_meV_per_K": -0.13, "zero_point_shift_meV": -254, "shift_at_300_K_meV": -268}, "frohlich_coupling": {"hole": 3.3, "electron": 3.1}, "frohlich_binding_meV": {"hole": 279, "electron": 260}, "frohlich_mass_m_e": {"hole": 2.5, "electron": 2.2}, "mean_electronic_permittivity": 3.8, "mean_static_permittivity": 10.2, "mean_polar_phonon_meV": 84, "mean_phonon_meV": 51, "rms_displacement_along_one_axis_pm": {"O": {"0 K": 5.6, "300 K": 8.6}, "Mg": {"0 K": 4.9, "300 K": 7.6}, "W": {"0 K": 2.7, "300 K": 6.2}}}, "measured": ["Measured: static permittivity 18 (298 K, component eps11, 5-500 kHz).", "Measured: static permittivity 18 (298 K, eps22 component, 5-500 kHz)."], "structure": {"cell": {"a": 5.428, "b": 5.452, "c": 5.526, "beta": 116.69}, "sites": [["Mg", "2e", 0, 0.1315, 0.25], ["W", "2f", 0.5, 0.6497, 0.25], ["O", "4g", 0.222, 0.1359, 0.6739], ["O", "4g", 0.3104, 0.3854, 0.349]], "relaxed_in": "r²SCAN", "starting_structure": "a calculated one from the Alexandria database"}, "ground_state": {"method": "r²SCAN", "program": "our DFT code", "energy_above_hull_meV_per_atom": 51, "band_gap_eV": 3.38, "band_gap_with_spin_orbit_eV": 3.36, "magnetic_order": "none"}, "notes_on_the_results": {"notes": ["Relaxed again for the vibrations, in the same cell, the atoms move by up to 0.01 Å.", "The crystal distorts, or has imaginary modes at rest or under a slight strain, in the learned potential PET-OMAD, which relaxes the structure in place of DFT.", "The thermal expansion is left out, since in the learned potential PET-MAD, which relaxes the structure in place of DFT, the crystal's phonons, averaged over its pulls and pushes, have an imaginary mode of 53i cm⁻¹.", "It may be unstable, or turn so under a slight strain, but a potential can also invent such a mode.", "Without the expansion there are no totals, and the values at a fixed lattice aren't those of a real crystal.", "Halving that mesh moves the shifts at 0 and 300 K by 1 and 1 meV, and the slope by 0.00 meV/K.", "The conduction edge's shift was taken 0.07 Å⁻¹ from it, at the nearest point that the sums' meshes hold, which makes it less sure.", "In VASP's runs for the vibrations, the gap between the wave vectors of the ground state's edges is 3.31 eV before any shift.", "The remaining notes are on the crystal's structure and ground state.", "The crystal lies 51 meV per atom above another structure of this formula, a measured one (COD 9013903) in space group P2/c too but 10% smaller in volume."]}, "run_times": {"this_property": ["Our DFT code, r²SCAN single point (12 atoms, 72 k-points): 10 s on 4 vCPUs (AMD EPYC).", "Our DFT code, r²SCAN DFPT permittivity and Born charges with their ground state (12 atoms, 72 k-points, further k-points of its own for the field's response): 8 s on 16 vCPUs (AMD EPYC).", "The learned potential PET-OMAD, relaxation, and quasi-harmonic phonons in supercells (12-atom unit cell): 2.5 min on 4 vCPUs (AMD EPYC).", "The learned potential PET-MAD, relaxation, and quasi-harmonic phonons in supercells (12-atom unit cell): 3.6 min on 4 vCPUs (AMD EPYC).", "Our DFT code, r²SCAN single point with band energies, 4 runs (12 atoms, 72 k-points): from 9 s to 12 s (both of those: bands at 20 k-points) on 4 vCPUs (AMD EPYC), summing to 40 s."]}}